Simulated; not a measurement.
{"formula": "BaIn2O4", "space_group": "P2_1/m", "property": "point defect", "of": {"defect": "interstitial H"}, "method": {"name": "DD-RSH-CAM supercell at one k-point, with the atoms held where r²SCAN left them after a search in PBEsol, and corrected for its size", "program": "VASP 6.6.1, with our DFT code for the band gap and the permittivities, and pydefect 0.10.1 for the correction", "known_error": "Hydrogen's levels were 0.13 eV from measured ones on average in eight semiconductors, though in wide gaps it came out deep where a shallow state is also seen."}, "notes": ["Charges from +1 to −1 were calculated, in a supercell of 70 atoms whose images lie 10.2 Å apart. There, at one mean-value k-point, away from Γ, VASP relaxed eleven defect structures with PBEsol, and then, with r²SCAN, the best at each charge that the defect held. A relaxation stops, often at its first step in the second functional, once it is predicted to gain under 4 meV more in the first or 8 meV in the second, and that gain is counted. One that runs out of steps may have up to 50 meV left. The size correction (after Kumagai and Oba) uses a static permittivity of 10.5 to 13.6 by axis.", "Only its likeliest places were calculated, so a lower one may have been missed. Only the nearest neighbours are listed, so longer bonds may be left out.", "In our tests on nine oxides of Zn, Cd or main-group metals, DD-RSH-CAM's gap was always wider than the measured one, by 0.7 eV on average. So this gap may be too wide, and levels may lie nearer one edge or both than is given.", "The remaining notes are on the crystal's structure and ground state.", "The gap in r²SCAN is typically 20 to 30% too narrow, by our tests."], "structure": {"cell": {"a": 6.379, "b": 4.352, "c": 8.09, "beta": 101.19}, "sites": [["Ba", "2e", 0.2315, 0.25, 0.4267], ["In", "2e", 0.3457, 0.25, 0.8684], ["In", "2e", 0.8442, 0.25, 0.8883], ["O", "2e", 0.0396, 0.25, 0.6946], ["O", "2e", 0.1454, 0.25, 0.0702], ["O", "2e", 0.5593, 0.25, 0.6895], ["O", "2e", 0.6376, 0.25, 0.0693]], "relaxed_in": "r²SCAN", "starting_structure": "a calculated one from the Open Quantum Materials Database"}, "values": {"host_band_gap_eV": 5.02, "stable_charges": [1, -1], "transition_levels": [{"charges": "+1/-1", "above_valence_band_eV": 4.59, "below_conduction_band_eV": 0.44}]}, "ground_state": {"method": "r²SCAN", "program": "our DFT code", "energy_above_hull_meV_per_atom": 0, "magnetic_order": "none"}, "notes_on_the_results": {"notes": ["VASP then ran DD-RSH-CAM on two of the defect's structures and on the perfect cell, with the atoms held. Those are the states that were stable in r²SCAN or might become so, and the hybrid hasn't tested any other charge. The valence-band top is the perfect cell's highest level, moved by r²SCAN's step from its k-point to the true top, and the gap of 5.0 eV is DD-RSH-CAM's by our DFT code. DD-RSH-CAM's share of exact exchange falls from 100% at short range to 26% at long range, which is the inverse of the crystal's electronic permittivity, and is half way between at 0.4 Å.", "As the Fermi level rises through the gap, the defect's charge goes from +1 to −1. (+1/−1) lies 4.59 eV above the valence-band top and 0.44 eV below the conduction-band bottom. It takes more than one electron at once (negative U), and there the charge 0 lies 0.41 eV higher by a hydrogen-like estimate.", "Counting from the valence-band top, the study from r²SCAN's energies, in HSE06's gap of 3.7 eV, has (+1/−1) at 3.50 eV. That puts (+1/−1) 0.20 eV below HSE06's conduction-band bottom.", "At a charge of +1, it has 1 O at 0.97 Å. At a charge of −1, it has 3 Ba at 2.51 to 2.90 Å, 7 O at 2.71 to 2.98 Å and 2 In at 2.98 to 3.01 Å."]}, "run_times": {"this_property": ["Our DFT code, r²SCAN DFPT permittivity and Born charges with their ground state (14 atoms, 72 k-points, further k-points of its own for the field's response): 19 s on 16 vCPUs (AMD EPYC).", "Our DFT code, RPA@r²SCAN dielectric matrix at one q-point with its ground state (14 atoms, 2 k-points, 919 empty bands, 150 eV screening cutoff): 17 s on 16 vCPUs (AMD EPYC).", "Our DFT code, DD-RSH-CAM single point (14 atoms, 50 k-points): 54 s on 16 vCPUs (AMD EPYC).", "Our DFT code, DD-RSH-CAM's screened stand-in single point with band energies, 2 runs (14 atoms, 50 k-points, bands at 1 k-point): 56 to 89 s each on 16 vCPUs (AMD EPYC).", "Our DFT code, r²SCAN single point (14 atoms, 48 k-points): 9 s on 4 vCPUs (AMD EPYC).", "Our DFT code, HSE06 single point with band energies (14 atoms, 50 k-points, bands at 1 k-point): 73 s on 16 vCPUs (AMD EPYC).", "Our DFT code, r²SCAN single point with band energies (14 atoms, 80 k-points, bands at 4 k-points): 11 s on 4 vCPUs (AMD EPYC).", "Our DFT code, r²SCAN DFPT Γ-point phonons, permittivity and Born charges with their ground state (14 atoms, 72 k-points, further k-points of its own for the field's response): 38 s on 16 vCPUs (AMD EPYC).", "pydefect, finite-size charge corrections, 17 runs: 2 to 3 s each on 4 vCPUs (AMD EPYC), summing to 42 s.", "Its runs, timed or not, include those on the perfect crystal, and the semilocal search for the defect's structures."]}}